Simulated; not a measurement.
{"formula": "Cu3In2GaSe6", "space_group": "C2", "property": "electric field gradients and quadrupole couplings", "method": {"name": "r²SCAN", "program": "dft", "known_error": "In our tests on 74 crystals, 83 quadrupole couplings of various elements lay typically 10% from the measured ones, and within 25% four times in five, though small ones can be far off."}, "notes": ["The gradients are for atoms at rest. Vzz is the tensor's principal value of largest size. A coupling is the size of eQVzz/h, for the isotope's tabulated quadrupole moment Q (Stone, IAEA, INDC(NDS)-0833, 2021). A site's number counts its element's sites in the structure's order.", "Spin–orbit coupling is left out, which can move the gradients at and beside In. In our tests it moved some heavy elements' by next to nothing, and Bi's in Bi₂Se₃ by over half.", "The remaining notes are on the crystal's structure and ground state.", "r²SCAN puts Cu's and Ag's filled d levels too high, so such a compound's gap is typically 0.6 to 1.1 eV too narrow, and can close."], "caution": "Some of these results are doubtful; see the notes after them.", "structure": {"cell": {"a": 8.107, "b": 11.491, "c": 12.828, "beta": 108.41}, "sites": [["Cu", "2a", 0, 0, 0], ["Cu", "2b", 0, 0.2508, 0.5], ["Cu", "4c", 0.1661, 0.502, 0.3288], ["Cu", "4c", 0.1717, 0.7517, 0.8412], ["In", "2a", 0, 0.501, 0], ["In", "2b", 0, 0.7516, 0.5], ["In", "4c", 0.1656, 1.0014, 0.3295], ["Ga", "4c", 0.1659, 0.2509, 0.8318], ["Se", "4c", 0.0745, 0.6287, 0.6802], ["Se", "4c", 0.0765, 0.8686, 0.1552], ["Se", "4c", 0.089, 0.3692, 0.1752], ["Se", "4c", 0.0968, 0.1321, 0.6652], ["Se", "4c", 0.2306, 0.3798, 0.4897], ["Se", "4c", 0.2326, 0.1303, -0.0034]], "relaxed_in": "r²SCAN", "starting_structure": "a calculated one from the Materials Project"}, "values": {"sites": {"Cu1": {"Vzz_1e21_V_per_m2": -0.43, "asymmetry": 0.86, "Vzz_axis": "along b", "isotope": "63Cu", "quadrupole_coupling_size_MHz": 2.29, "highest_NQR_line_MHz": 1.28}, "Cu2": {"Vzz_1e21_V_per_m2": -0.46, "asymmetry": 0.87, "Vzz_axis": "along a", "isotope": "63Cu", "quadrupole_coupling_size_MHz": 2.47, "highest_NQR_line_MHz": 1.38}, "Cu3": {"Vzz_1e21_V_per_m2": 0.28, "asymmetry": 0.63, "Vzz_axis": "at 89° to its shortest bond (to Se)", "isotope": "63Cu", "quadrupole_coupling_size_MHz": 1.48, "highest_NQR_line_MHz": 0.787}, "Cu4": {"Vzz_1e21_V_per_m2": 1.17, "asymmetry": 0.28, "Vzz_axis": "at 47° to its shortest bond (to Se)", "isotope": "63Cu", "quadrupole_coupling_size_MHz": 6.22, "highest_NQR_line_MHz": 3.15}, "In1": {"Vzz_1e21_V_per_m2": -1.08, "asymmetry": 0.87, "isotope": "115In", "quadrupole_coupling_size_MHz": 20.1, "highest_NQR_line_MHz": 3.14}, "In2": {"Vzz_1e21_V_per_m2": 0.74, "asymmetry": 0.17, "isotope": "115In", "quadrupole_coupling_size_MHz": 13.9, "highest_NQR_line_MHz": 2.3}, "In3": {"Vzz_1e21_V_per_m2": -0.6, "asymmetry": 0.96, "isotope": "115In", "quadrupole_coupling_size_MHz": 11.2, "highest_NQR_line_MHz": 1.72}, "Ga": {"Vzz_1e21_V_per_m2": 0.3, "asymmetry": 0.67, "isotope": "69Ga", "quadrupole_coupling_size_MHz": 1.25, "highest_NQR_line_MHz": 0.669}, "Se1": {"Vzz_1e21_V_per_m2": -15.8, "asymmetry": 0.48}, "Se2": {"Vzz_1e21_V_per_m2": -16.6, "asymmetry": 0.68}, "Se3": {"Vzz_1e21_V_per_m2": -16.1, "asymmetry": 0.75}, "Se4": {"Vzz_1e21_V_per_m2": -15.7, "asymmetry": 0.7}, "Se5": {"Vzz_1e21_V_per_m2": -14.9, "asymmetry": 0.52}, "Se6": {"Vzz_1e21_V_per_m2": -16.0, "asymmetry": 0.74}}}, "ground_state": {"method": "r²SCAN", "program": "dft", "energy_above_hull_meV_per_atom": 4, "magnetic_order": "none"}, "notes_on_the_results": {"notes": ["By Löwdin's projections, Cu1's d orbitals hold 9.83 electrons, and dxy + dx²−y² − (dxz + dyz)/2 − dz² is +0.02, with z along the axis of Vzz; Cu2's d orbitals hold 9.83 electrons, and dxy + dx²−y² − (dxz + dyz)/2 − dz² is −0.01, with z along the axis of Vzz; Cu4's d orbitals hold 9.83 electrons, and dxy + dx²−y² − (dxz + dyz)/2 − dz² is +0.01, with z along the axis of Vzz. These counts move charge from anions to cations, so they compare only between sites with like neighbours, and to about 0.03 electron. A positive imbalance makes Vzz more positive, but uneven p orbitals, which aren't counted, often outweigh it.", "Where the asymmetry is near 1, Vzz's sign and axis say little."]}, "run_times": {"this_property": ["r²SCAN single point with electric field gradients (24 atoms, 75 k-points): 37 s on 16 vCPUs (AMD EPYC).", "r²SCAN single point (24 atoms, 75 k-points): 53 s on 16 vCPUs (AMD EPYC).", "Together these used 24 vCPU-minutes."]}}